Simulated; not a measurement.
{"formula": "Na3CrNp3S8", "space_group": "R-3m", "property": "magnetic ground state among collinear orders", "method": {"name": "r²SCAN", "program": "dft", "known_error": "On compounds of Ce, Yb and the actinides in our tests, it told rightly whether a magnet has a net moment or is an antiferromagnet in 29 of 41, and gave moments to 30 of 43 that have no magnetic order."}, "notes": ["The moments are spins alone, and a site's is that within a sphere whose radius is about 0.4 of its atom's shortest bond.", "A label such as S1 counts that element's sites, in the structure's order.", "The values with spin–orbit coupling rest on a further run, with no atom moved and the spins started along c. All the others leave it out. A small change in an actinide's spin doesn't show that the coupling matters little.", "The polarisation is averaged over about 0.1 eV.", "A partly filled 5f shell has several states in r²SCAN, and a calculation can end in one that is up to 0.1 eV per atom above the lowest, with another gap and another ranking of the magnetic orders.", "The moments on neptunium are the spins alone, without the orbital moment, which opposes the spin and is usually as large or larger. The real moments on neptunium, and their order, may be quite different, or they may vanish.", "Without a U, r²SCAN can turn an insulating sulfide or selenide with moments into a metal, as r²SCAN did GaV₄S₈ in our tests, though most such metals had no gap in HSE06 either.", "r²SCAN can give a metal moments that are too large, or that the real one lacks, and can choose the wrong order."], "caution": "Some of these results are doubtful; see the notes after them.", "structure": {"cell": {"a": 7.862, "c": 20.059}, "sites": [["Na", "9d", 0.5, 0, 0.5], ["Cr", "3a", 0, 0, 0], ["Np", "9e", 0.5, 0, 0], ["S", "6c", 0, 0, 0.2547], ["S", "18h", 0.1529, 0.8471, 0.0709]], "relaxed_in": "r²SCAN", "starting_structure": "a calculated one from the Alexandria database"}, "values": {"magnetic_order": "ferromagnetic", "kind_of_order_is_decided_in_this_method": false, "net_moment_μB_per_formula_unit": 14.0, "magnetisation_T": 0.46, "site_moments_μB": {"Cr": 2.95, "Np": 3.41, "S1": -0.05, "S2": -0.08}, "spin_polarisation_at_fermi_level_percent": 100, "whole_band_gap_of_the_insulating_spin_eV": 3.01, "with_spin_orbit": {"sizes_of_spin_moments_μB": {"Cr": 2.96, "Np": 3.25}, "net_spin_moment_μB_per_formula_unit": 13.6}, "without_it_on_the_same_k_points": {"sizes_of_spin_moments_μB": {"Cr": 2.95, "Np": 3.41}, "net_spin_moment_μB_per_formula_unit": 14.0}, "list_of_orders": [{"order": "parallel spins", "energy_meV_per_magnetic_atom": 0}, {"order": "spins opposed in none of the Cr–Np pairs at 3.96 Å, none of the Np–Np pairs at 3.96 Å and all of the Cr–Np pairs at 7.00 Å", "energy_meV_per_magnetic_atom": 5.0}, {"order": "Cr opposed to Np (spins opposed in all of the Cr–Np pairs at 3.96 Å, none of the Np–Np pairs at 3.96 Å and all of the Cr–Np pairs at 7.00 Å)", "energy_meV_per_magnetic_atom": 25}]}, "ground_state": {"method": "r²SCAN", "program": "dft", "energy_above_hull_meV_per_atom": 47}, "notes_on_the_results": {"notes": ["By their coarse meshes of k-points, the list's energies can be several meV off.", "The magnetic order is undecided, since the lowest states are too close to rank with confidence. One of them has opposed spins and no net moment, and the values are for another.", "This is the lowest state found from ten collinear starts. The list's distances and energies, per Cr or Np atom, are from rougher runs with fewer k-points, on the structure relaxed from parallel spins. With the two compared states relaxed and with the full k-points, the best other state lies 0.1 meV per Cr or Np atom higher. The list leaves out further states, from +26 up.", "The Cr ions lie on a symmetry axis and, by a rough count from the net moment, may have their d level partly filled, and no run started from a Jahn–Teller distortion that alternates from ion to ion. So r²SCAN could have missed a gap that needs such a distortion, or an order of the orbitals or charges.", "The ground state's Fermi level lies about 0.3 eV below a gap of about 0.4 eV, with 1 hole between them for every 15 atoms. It is a half-metal, with its gap in the minority spin. r²SCAN puts the filled 5f levels of neptunium too high and the empty ones too low, which can close a gap, and then makes its magnetic order and spin polarisation unreliable."]}}